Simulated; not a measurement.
{"formula": "NaBaCrH6", "space_group": "F-43m", "property": "band gap", "method": {"name": "HSE06, without phonons or spin–orbit coupling", "program": "dft", "known_error": "In our tests on 44 magnetic insulators of 3d metals, HSE06 missed the measured gap, mostly an edge of absorption, by 0.7 eV on average, and was usually too wide."}, "notes": ["Whether the gap is direct is judged in the zone of the magnetic cell, which is twice as large as the crystal's primitive cell and folds its bands.", "HSE06 can open a false gap in a magnetic chalcogenide, pnictide or intermetallic compound of V, Cr, Fe, Co or Ni that is really a metal, or make a real gap far too wide: in one of our tests three times the measured one.", "Excitations within a partly filled d shell can absorb light far below this gap.", "The remaining notes are on the crystal's structure and ground state.", "r²SCAN can choose the wrong magnetic order, or give one to a crystal that really has none."], "values": {"band_gap_eV": 4.8, "gap_type": "indirect", "least_direct_gap_eV": 4.92}, "structure": {"cell": {"a": 7.803}, "sites": [["Na", "4a", 0, 0, 0], ["Ba", "4b", 0.5, 0.5, 0.5], ["Cr", "4c", 0.25, 0.25, 0.25], ["H", "24g", 0.0292, 0.25, 0.25]], "relaxed_in": "r²SCAN", "starting_structure": "a calculated one, made by putting other elements into a structure from the Materials Project or the Crystallography Open Database and relaxing it with the learned potential PET-OMat"}, "ground_state": {"method": "r²SCAN", "program": "dft", "energy_above_hull_meV_per_atom": 0, "band_gap_eV": 3.21, "magnetic_order": "antiferromagnetic"}, "run_times": {"this_property": ["HSE06 single point with band energies (18 atoms, 32 k-points, bands at 1 k-point, spin-polarised): 12 s on 16 vCPUs (AMD EPYC)."]}}